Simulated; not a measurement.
{"formula": "Ba2ScSnSe5", "space_group": "Cmc2_1", "property": "plasma frequency and Fermi velocity", "method": {"name": "r²SCAN+rVV10", "program": "The DFT code and BoltzTraP2 26.3.1", "known_error": "In our tests on 28 metals, its plasma frequencies missed the measured ones by 13% in the median and were mostly too high, most of all in the magnets Fe and FeSn, at 1.7 and 2.6 times the measured."}, "notes": ["BoltzTraP2 interpolated the bands from 3526 irreducible k-points. The sums over the Fermi surface are at 300 K, without spin–orbit coupling. The plasma frequency is Drude's, unscreened. All electrons are taken to have one mean free path λ, which isn't calculated. Correlations that make electrons heavier are left out."], "structure": {"cell": {"a": 4.282, "b": 18.288, "c": 13.31}, "sites": [["Ba", "4a", 0, 0.1148, 0], ["Ba", "4a", 0, 0.1402, 0.372], ["Sc", "4a", 0, 0.2111, 0.6608], ["Sn", "4a", 0, 0.4578, 0.2365], ["Se", "4a", 0, 0.0568, 0.6167], ["Se", "4a", 0, 0.2871, 0.0322], ["Se", "4a", 0, 0.3167, 0.3016], ["Se", "4a", 0, 0.3537, 0.6831], ["Se", "4a", 0, 0.4906, 0.9212]], "relaxed_in": "r²SCAN+rVV10", "starting_structure": "a calculated one from the Alexandria database"}, "values": {"plasma_frequency_eV": 1.82, "rms_fermi_velocity_1e5_m_per_s": 3.11, "resistivity_times_mean_free_path_1e-16_ohm_m2": 51.5, "lowest_plasma_frequency_eV": 0.24, "highest_plasma_frequency_eV": 2.47, "resistivity_times_mean_free_path_along_best_axis_1e-16_ohm_m2": 30.2, "resistivity_times_mean_free_path_along_worst_axis_1e-16_ohm_m2": null}, "ground_state": {"method": "r²SCAN+rVV10", "program": "dft", "energy_above_hull_meV_per_atom": 73, "magnetic_order": "none"}, "notes_on_the_results": {"notes": ["The plasma frequency is 2.47 eV along c, 1.95 along a and 0.24 along b, with a root mean square of 1.82. On their own k-mesh, these sums have 0.38 states per eV and atom at the Fermi level.", "The resistivity times λ is 30.2 × 10⁻¹⁶ Ω m² along c, 40.6 along a and 2000 along b, with a harmonic mean of 51.5. A product of over 999 isn't given as a value, since it is only rough, and the k-mesh's noise can make it far too low."]}, "run_times": {"this_property": ["r²SCAN+rVV10 single point with band energies, 14 runs (18 atoms, 120 k-points): from 29 s (bands at 48 k-points) to 5.0 min (bands at 1,176 k-points) on 16 vCPUs (AMD EPYC), summing to 34 min.", "BoltzTraP2, band interpolation and Boltzmann transport, 5 runs (18 atoms): from 3 s (2 bands, 48 irreducible k-points) to 13 s (3 bands, 1,344 irreducible k-points) on 4 vCPUs (AMD EPYC), summing to 26 s.", "BoltzTraP2, band interpolation and Boltzmann transport (18 atoms, 3 bands, 3,526 irreducible k-points): 39 s on 32 vCPUs (Intel Xeon).", "Together these used 9.4 vCPU-hours."]}}